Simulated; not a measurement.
{"formula": "LaMoN3", "space_group": "Pm", "property": "refractive index and optical absorption", "method": {"name": "r²SCAN by independent particles, moved to HSE06's gap, without excitons, local fields, phonons or spin–orbit coupling", "program": "dft", "known_error": "In our tests on 54 crystals with direct gaps over 1.2 eV, it missed the refractive index measured below the gap by 3% on average, while Abbe numbers were about a quarter too high, and absorption near the edge was often only half the measured."}, "notes": ["r²SCAN misplaces the f levels of La, so the transitions from or to them are unreliable."], "caution": "Some of these results are doubtful; see the notes after them.", "values": {"refractive_index_at_long_wavelengths": 3.23, "electronic_permittivity": 10.5, "refractive_index_at_589_nm": 3.8, "refractive_index_at_589_nm_by_polarisation": {"at 24° from c": 3.29, "at 29° from a": 3.86, "along b": 4.23}, "birefringence_at_long_wavelengths": 0.439, "birefringence_at_589_nm": 0.945, "abbe_number": null, "onset_of_direct_absorption_at_1_per_μm_eV": 1.92, "onset_above_band_gap_eV": 0.96, "onset_of_direct_absorption_at_10_per_μm_eV": 2.4, "direct_absorption_at_589_nm_per_μm": 9.3, "efficiency_of_an_ideal_solar_cell_0.5_μm_thick_by_direct_absorption_percent": 10.0}, "structure": {"cell": {"a": 5.812, "b": 3.885, "c": 6.004, "beta": 95.61}, "sites": [["La", "1a", 0, 0, 0], ["La", "1a", 0.4703, 0, 0.5178], ["Mo", "1b", -0.0046, 0.5, 0.4954], ["Mo", "1b", 0.5189, 0.5, 0.0073], ["N", "1a", 0.032, 0, 0.4168], ["N", "1a", 0.5366, 0, 0.9291], ["N", "1b", 0.2478, 0.5, 0.7153], ["N", "1b", 0.3307, 0.5, 0.2221], ["N", "1b", 0.7553, 0.5, 0.6546], ["N", "1b", 0.8168, 0.5, 0.1545]], "relaxed_in": "r²SCAN", "starting_structure": "a calculated one from the Alexandria database"}, "ground_state": {"method": "r²SCAN", "program": "dft", "energy_above_hull_meV_per_atom": 12, "magnetic_order": "none"}, "notes_on_the_results": {"notes": ["Every transition is moved up by 0.59 eV, which makes the least direct gap 1.85 eV, as in HSE06. The band gap in HSE06 is 0.96 eV, and without phonons nothing is absorbed between the two.", "The transition across r²SCAN's least direct gap, at Γ, is forbidden or nearly so: its Kane energy 2|p|²/m is under 0.01 eV. The first transition at that point whose mean Kane energy is 1 eV or more lies 0.21 eV higher.", "Some polarisation reaches 1 per μm at 1.90 eV, and at 2.51 eV all of them do, a spread of 0.61 eV. The first polarisation lies along b and the last at 42° from c, 90° apart.", "Up to 9 eV, the mean ε₂, smoothed by 0.1 eV, has peaks of 14 at 4.1 eV, 9.6 at 5.6 eV and 8.0 at 8.0 eV.", "Light of 589 nm lies above the direct gap, so the index there is the real part of a complex one, which we haven't tested and which can change fast with the wavelength. The mean index rises by 0.0930 from 656 to 486 nm, for an Abbe number of 30.0, which doesn't count, since the crystal absorbs at or near those wavelengths.", "The mean indices, the absorption, its onsets and the efficiency are from n and k averaged over the three principal polarisations, whose permittivities are the eigenvalues of the complex tensor. The electronic permittivity is the mean of those eigenvalues in the static limit, and so needn't be the mean index squared. At 589 nm the three polarisations have indices of 3.29, 3.86 and 4.23, and coefficients 4πk/λ of 0.59, 1.9 and 25 per μm. The onsets that are given for single polarisations are for linear ones, which needn't be these. Where the polarisations differ much, a real film or powder can be far from their mean, depending on its grains' size and orientation.", "Sunlight (AM1.5G) offers 50.2 mA/cm² above the band gap of 0.96 eV, of which a film 500 nm thick on a mirror, with no reflection at its front, absorbs 16.7 by direct transitions. With only the radiative loss of a perfect absorber with that gap, a film's efficiency would be 10.0%. With so indirect a gap a real film also absorbs with a phonon's help, as silicon does, and could be far more efficient.", "The onsets share the error of HSE06's gap. In our tests on 27 semiconductors to which it gave under 1 eV, HSE06 missed the measured gap by 0.2 eV on average.", "The remaining notes are on the crystal's structure and ground state.", "The crystal lies 12 meV per atom above another structure of this formula, one from the Materials Project in space group C2/c.", "In r²SCAN, a gap as narrow as this crystal's is often half the real one, or less."]}, "run_times": {"this_property": ["HSE06 single point with band energies (10 atoms, 147 k-points, bands at 5 k-points): 53 s on 16 vCPUs (Intel Xeon).", "HSE06 single point (10 atoms, 147 k-points): 46 s on 16 vCPUs (Intel Xeon).", "r²SCAN single point with independent-particle optics (10 atoms, 240 k-points, 60-point k-mesh for the optics, 104 bands, k·p interpolation between the k-points): 3.4 min on 4 vCPUs (Intel Xeon).", "r²SCAN single point with independent-particle optics (10 atoms, 240 k-points, 1 k-point for the optics, 48 empty bands): 2.2 min on 4 vCPUs (Intel Xeon).", "Together these used 49 vCPU-minutes."]}}